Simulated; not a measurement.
{"film": "amorphous In–Hf–Zn oxide (In:Hf:Zn = 3:1:2)", "defect": "an oxygen vacancy", "series": "Oxygen vacancies in amorphous In–Hf–Zn oxide (In:Hf:Zn = 3:1:2), from site to site", "method": "Plane-wave PAW DFT in our DFT code, at the one k-point (¼, ¼, ¼) and at the film's own fixed lattice. r²SCAN found the structures, with the middle of a smooth cutoff at 330 eV in the searches and then at 540 eV. HSE06, DD-PBE0 and HISS are single points at those structures, at 510 eV. DD-PBE0 has 1/ε∞ = 0.251 of exact exchange, by the film's calculated ε∞, and HISS is a double range-separated hybrid. An even number of electrons was relaxed without spin, and then tested for a lower magnetic state in r²SCAN, but in the hybrids only at saddles with a narrow gap. \"HSE06, relaxed\" is no single point, but has each structure converged again in HSE06. At each charge DFT relaxed starting structures about the site, and for a full shell that stayed there a learned potential proposed more. The lowest form at the site was taken, which needn't be the lowest in the cell. Where hops were searched, it then settled, step by step, into any lower minimum that it reaches with its electrons kept, either over less than 0.2 eV or, if that minimum is no hop away, by a way no higher than its lowest hop. Values are for the settled form unless they say otherwise. A vacancy lies at that O site of the perfect film which is left over when all O are matched to those by the least movement, so it can move while trapped electrons stay on some of the same metals. An ionised one often settles at another site, and its main level then includes that move. Annealing, which wasn't done, would let an ionised one find lower sites and the glass close up further about it, and so raise its levels. Where no other start held two electrons, some moved metals or an O by 1 to 3 Å to make room for them, and how fast such a form arises is unknown. A formation energy has the Fermi level at the conduction edge, counts O from ½O₂ and H from ½H₂ at rest, and has Kumagai and Oba's correction for a charge's images. A level (q/q′) is the Fermi level at which those charges tie. Levels are counted from the same method's conduction edge in the perfect cell, with its atoms at rest, so a negative one is in the gap and a positive one in the band. That edge is at Γ, from a 2×2×2 mesh. Electrons that spread over more than a quarter of the atoms are the band's, and give no value. Atoms' shares and charges, lengths and harmonic wavenumbers are r²SCAN's. A free energy adds the ideal gas and three modes for each atom that comes or goes, and no other change in the film's vibrations or edges. To see whether the glass itself had relaxed, each full shell's form was undone, with any missing O put back in the best of up to 25 holes. A form one hop away wasn't, and may include such a gain. It's the end of one of the lowest few hops, and others may end lower. A metal counts as bonded to O and to H within 2.65 and 2.45 Å for In, 2.75 and 2.45 Å for Hf and 2.5 and 2.25 Å for Zn. A bond to O is broken or made if it passes that by 0.15 Å on both sides. Coordinates are in Å from the O, the vacant site, the H or the middle of two H.", "film's_making": "The film is modelled by 6 cubic and periodic cells of 145 atoms, with no surface and no hydrogen of their own. They're fully oxidised (In at +3, Hf at +4, Zn at +2), so no cation dopes them, and they have no carriers. A learned potential cooled each from a melt, at 30 K/ps from 1,900 to 700 K, at no pressure. Its cations began mixed at random, and cells so small can't show whether they would separate. 1 more of this film's cells was dropped for beginning to crystallise. r²SCAN relaxed the cells to zero pressure, though a cube keeps a shear stress, mostly of 1 to 2 GPa, and aged them: it put a vacancy (neutral, and +2) or a proton at each O, or a hydride beside each metal atom, relaxed, undid that and relaxed again, and kept forms that were over 0.04 eV lower with no O–O or metal–metal bond. A wider search can still find lower ones. A sputtered or ALD film isn't made so, and its structure may differ.", "known_errors": "A random sample of defects was repeated, across some tens of amorphous oxides of In or Sn with various other cations. At the same structures, 34 r²SCAN levels differed in VASP by 0.03 eV, and 70 formation energies by 0.05 (root mean squares; 2 and 4% of the gap). From each method's conduction edge, 136 levels lay on average 0.53 eV higher in r²SCAN than in the RPA with G₀W₀'s edge, and 0.38 higher in HSE06 (20 and 14% of G₀W₀'s gap). DD-PBE0's and HISS's differed from the RPA's by 2 and 4% of it (root mean squares), though their gaps are 19 and 23% wider. None of those was a one-electron level, or that of a hydroxyl's own search. The following tests are of the same methods in amorphous In–Ga–Zn oxides, and not in this film. At 34 sites r²SCAN's search was repeated with twice the effort and another seed. Of their 60 forms, 49 kept their energy within 0.05 eV. Seven came out lower, by up to 0.4 eV (about 30% of r²SCAN's gap), and four higher, by up to 0.75. Forms in five compositions were relaxed again in cells eight times as large, in r²SCAN at the lower cutoff and with no new search. Some bare vacancies then gave their electrons to the band, and fell by 0.4 to 1.5 eV (30% of r²SCAN's gap or more), so the small cell can hold forms that a film wouldn't. They were all three neutral ones whose filled level lay within 0.3 eV of the conduction edge, three of 13 from there to 0.7, and seven of nine at +1 within 0.6, but none of 13 deeper forms. With electrons kept at the defect, 39 levels moved by 0.05 eV (root mean square; 4% of that gap), and 81 formation energies by 0.06, but 20 others, in which more than five atoms move over 0.5 Å, by 0.18 (15%). Where the ionised vacancy barely stays at its site, how far it settles depends on the search. ", "lab_check": "Nothing that this method gives for defects in this film has been checked against measurements. Against six measured amorphous oxides with Sn or Mg, HSE06's gaps were on average 31% too narrow, and HISS's and DD-PBE0's 12 and 15% off (root mean squares). What follows is of the same method in oxides of In, Ga and Zn alone. We found no measured thermodynamic level or formation energy of this defect in an amorphous film, so those and their trends with composition are unchecked. In crystalline ZnO, each method makes the vacancy deep, with no stable +1 charge, as is observed. Its filled level's depth there was 32% (1.0 eV) less than its absorption peak's energy in HSE06, which misses our bar of 0.8 eV, and 9 to 11% less in DD-PBE0 and HISS. With no bar set, 53 neutral vacancies' filled levels in amorphous InGaZnO₄ were compared with the mean optical depths of states in two sorts of transistor, which were put down to vacancies only by comparison with DFT. On average HSE06's were 17 and 31% too shallow, DD-PBE0's 36 and 13% too deep, and HISS's within 15%. HSE06's gap of amorphous InGaZnO₄ is 21% under measured ones, and DD-PBE0's and HISS's are 8 to 9% over.", "cell": {"atoms": "In30 Hf10 Zn20 O85", "side_Å": 12.23, "film's_density_g/cm³": 7.16}, "site": "cell 6, site 91 (InHf2), an O that was chosen at random, apart from its cell's others, but its defect then led to a lower form of the cell, in which it needn't be a typical one", "that_O_in_the_perfect_film": {"its_metals_(and_how_many_O_each_has)": "Hf at 2.02 Å (6 O), In at 2.06 Å (5 O), Hf at 2.50 Å (7 O)", "Bader_charge_e": -1.32, "electron's_potential_energy_over_the_mean_at_O_eV": -0.16, "atoms_within_3.5_Å_xyz": "O 0.00 0.00 0.00; Hf -0.43 1.80 -0.82; In 0.03 -1.47 -1.44; Hf -0.93 -1.64 1.64; In 2.63 -0.35 0.32; O 1.26 -1.93 1.37; O -2.40 -0.22 1.35; O 0.60 2.67 0.73; O -1.22 -2.60 -0.20; O 2.30 -0.81 -1.65; O -1.04 1.23 -2.66; O 1.42 2.06 -1.88; O 2.31 0.54 2.13; O -2.47 2.00 -0.48; Zn -3.38 0.32 -0.29"}, "cell's_gap_eV": {"r²SCAN": 1.55, "HSE06": 2.61, "DD-PBE0": 3.32, "HISS": 3.48, "HSE06, relaxed": 2.69}, "calculated_static_permittivity_in_the_correction": 17.2, "charges": [{"charge": "+2", "starting_structures": "28, of which 6 went to another place or bonding", "has_settled_at_another_O_site": {"its_metals_(and_how_many_O_each_has)": "In at 2.12 Å (6 O), In at 2.17 Å (6 O), Hf at 2.20 Å (7 O), In at 2.30 Å (6 O)", "Bader_charge_e": -1.29, "electron's_potential_energy_over_the_mean_at_O_eV": 0.04}, "from_the_chosen_site_Å": 6.15, "film's_change": {"furthest_move": "O by 3.11 Å", "move_over_0.5_Å": "5 O and 1 Zn", "bonds_broken": "3 In–O, 2 Hf–O and 3 Zn–O", "bonds_made": "3 In–O, 1 Hf–O and 3 Zn–O"}, "atoms_within_3.5_Å_xyz": "O -1.40 -0.25 0.19; In -0.17 -1.58 1.43; O 1.27 -0.74 -1.79; In -0.68 -1.46 -1.66; In 2.43 0.08 -0.29; Hf -1.71 1.85 0.33; O 1.96 -1.57 1.08; O 0.01 2.48 1.26; O -0.56 2.37 -1.37; O -0.71 -2.94 -0.16; O 2.63 1.35 1.41; O -1.05 0.07 -3.12; O 2.43 2.10 -1.16; Zn -3.26 -1.26 -0.20", "formation_energy_eV": {"r²SCAN": 2.28, "HSE06": 2.35, "DD-PBE0": 3.01, "HISS": 3.3, "HSE06, relaxed": 2.5}, "of_which_the_images'_correction_in_r²SCAN_eV": 0.23, "formation_energy_at_the_chosen_site,_before_it_settles_eV": {"r²SCAN": 4.27, "HSE06": 4.53, "DD-PBE0": 5.19, "HISS": 5.74, "HSE06, relaxed": 4.67}}, {"charge": "+1", "starting_structures": "6", "trapped_electrons": {"of_the_highest_filled_level": "In with 4 O has 29% (and gains 0.49 e), Hf with 6 O has 10% (and gains 0.07 e)", "closest_of_those_metals": "In–Hf at 3.19 Å, against 3.36 in the perfect film"}, "film's_change": {"furthest_move": "O by 1.34 Å", "move_over_0.5_Å": "1 O and 1 Zn", "bonds_broken": "1 Zn–O", "bonds_made": "1 Hf–O and 1 Zn–O"}, "trapped_electrons'_Kohn–Sham_level_eV": {"r²SCAN": -0.76, "HSE06": -1.3, "DD-PBE0": -1.98, "HISS": -1.86, "HSE06, relaxed": -1.35}, "formation_energy_eV": {"r²SCAN": 4.02, "HSE06": 4.08, "DD-PBE0": 4.43, "HISS": 4.9, "HSE06, relaxed": 4.18}, "of_which_the_images'_correction_in_r²SCAN_eV": 0.07}, {"charge": "0", "starting_structures": "35, of which 3 gave electrons to the conduction band", "trapped_electrons": {"of_the_highest_filled_level": "In with 3 O has 34% (and gains 1.04 e), Hf with 5 O has 10% (and gains 0.12 e)", "closest_of_those_metals": "In–Hf at 3.08 Å, against 3.36 in the perfect film"}, "film's_change": {"furthest_move": "O by 0.43 Å", "bonds_broken": "1 In–O"}, "atoms_within_3.5_Å_xyz": "In -0.10 -1.14 -1.19; Hf -0.44 1.91 -0.97; O -2.20 -0.29 1.31; O 0.47 2.56 0.71; O 1.10 -1.99 1.47; Hf -1.04 -1.92 1.85; O -1.27 -2.59 -0.12; In 2.92 -0.25 0.26; O 2.31 0.49 2.05; O -2.44 1.96 -0.48; O 1.48 2.10 -1.89; O 2.72 -0.71 -1.69; Zn -3.29 0.25 -0.29; O -1.03 1.54 -2.83", "trapped_electrons'_Kohn–Sham_level_eV": {"r²SCAN": -0.92, "HSE06": -1.52, "DD-PBE0": -2.2, "HISS": -2.05, "HSE06, relaxed": -1.58}, "formation_energy_eV": {"r²SCAN": 3.78, "HSE06": 3.44, "DD-PBE0": 3.46, "HISS": 3.73, "HSE06, relaxed": 3.47}, "a_lower_form_one_hop_away": {"hop": "the vacancy moves", "barrier_in_r²SCAN_eV": 1.2, "formation_energy_eV": {"r²SCAN": 3.62, "HSE06": 3.47, "DD-PBE0": 3.51, "HISS": 4.11, "HSE06, relaxed": 3.49}}}], "level_(+2/0)_from_the_conduction_edge_eV": {"r²SCAN": 0.75, "HSE06": 0.55, "DD-PBE0": 0.23, "HISS": 0.22, "HSE06, relaxed": 0.48}, "that_level_with_the_lower_forms_one_hop_away_eV": {"r²SCAN": 0.67, "HSE06": 0.56, "DD-PBE0": 0.25, "HISS": 0.4, "HSE06, relaxed": 0.5}, "stable_charge_at_the_conduction_edge,_before_any_hop": {"r²SCAN": "+2", "HSE06": "+2", "DD-PBE0": "+2", "HISS": "+2", "HSE06, relaxed": "+2"}, "those_methods_agree_on_it": true, "levels_with_every_charge_at_the_chosen_site_eV": {"(+2/0)": {"r²SCAN": -0.24, "HSE06": -0.54, "DD-PBE0": -0.87, "HISS": -1.0, "HSE06, relaxed": -0.6}, "(+2/+1)": {"r²SCAN": -0.25, "HSE06": -0.44, "DD-PBE0": -0.77, "HISS": -0.84, "HSE06, relaxed": -0.49}, "(+1/0)": {"r²SCAN": -0.24, "HSE06": -0.64, "DD-PBE0": -0.97, "HISS": -1.16, "HSE06, relaxed": -0.71}}, "correlation_energy_U_there,_the_second_electron's_level_less_the_first's_eV": {"r²SCAN": 0.01, "HSE06": -0.2, "DD-PBE0": -0.2, "HISS": -0.32, "HSE06, relaxed": -0.22}, "notes": ["Adding this defect and undoing it lowered the cell by 0.44 eV in r²SCAN, so the search began again from the lower cell, in which the chosen O may have moved, and all values are counted from that."], "note_on_the_runs": "A run of rough relaxations has up to four, with the time of all and the steps of the longest.", "run_times": ["rough r²SCAN relaxations of a search, in our DFT code, 145 runs (144 to 145 atoms): 66 to 3,259 s each on 4 vCPUs (AMD EPYC, Intel Xeon).", "relaxations with a learned potential, and not DFT, 7 runs (144 atoms): 3 to 12 s each on one shared H100.", "r²SCAN relaxation and single point, in our DFT code, 10 runs (144 to 145 atoms): 229 to 561 s each on 8 vCPUs (AMD EPYC, Intel Xeon).", "single points in HSE06, DD-PBE0, HISS, with the search for lower states, in our DFT code, 5 runs (144 to 145 atoms): 42 to 141 s each on one H100.", "HSE06 relaxation and single point, in our DFT code, 5 runs (144 to 145 atoms): 22 to 68 s each on one H100.", "the molecule O₂ in each method, in our DFT code (2 atoms): 559 s on 8 vCPUs (Intel Xeon).", "r²SCAN force constants by finite differences, in our DFT code (145 atoms): 199 s on 8 vCPUs (AMD EPYC).", "single points in r²SCAN, HSE06, DD-PBE0, HISS, with the search for lower states, in our DFT code (145 atoms): 142 s on one H100.", "single points in HSE06, with the search for lower states, in our DFT code (145 atoms): 37 s on one H100."]}